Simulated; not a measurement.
{"formula": "Tl6Se2S", "space_group": "C2/m", "property": "effective masses", "method": {"name": "r²SCAN+rVV10 without spin–orbit coupling or phonons, as the bare bands' conductivity masses, averaged over each edge's carriers at 300 K", "program": "The DFT code and BoltzTraP2 26.3.1", "known_error": "In our tests against HSE06 with spin–orbit coupling, r²SCAN's mean masses were 8% off for the electrons of 12 semiconductors and 13% off for the holes of nine, which were mostly too light."}, "notes": ["A carrier's mass is the harmonic mean over directions.", "The distance to the next band is the least at one k-point, among the states within 0.1 eV of the edge.", "Spin–orbit coupling on its heavy atoms can change the masses markedly.", "Coordinates of k are in the reciprocal axes of the conventional cell.", "The remaining notes are on the crystal's structure and ground state.", "Without spin–orbit coupling, a narrow gap in r²SCAN+rVV10 of a compound of Sb, Te, Hg or Tl can be too wide as well as too narrow.", "With spin–orbit coupling a gap in r²SCAN+rVV10 is usually too narrow, so it needn't be nearer the real one than the gap without."], "structure": {"cell": {"a": 13.299, "b": 4.384, "c": 9.448, "beta": 99.51}, "sites": [["Tl", "4i", 0.0498, 0, 0.3056], ["Tl", "4i", 0.3569, 0, 0.3978], ["Tl", "4i", 0.3534, 0, 0.0214], ["Se", "4i", 0.2909, 0, 0.6996], ["S", "2a", 0, 0, 0]], "relaxed_in": "r²SCAN+rVV10", "starting_structure": "a calculated one from the Alexandria database"}, "values": {"electron_mass_mₑ": 0.31, "electron_masses_by_direction_mₑ": {"along c": 0.17, "along b": 0.4, "normal to the bc plane": 0.73}, "electron_mass_within_layers_mₑ": 0.3, "electron_density_of_states_mass_mₑ": 0.59, "effective_density_of_conduction_states_at_300_K_per_cm3": 1.1e+19, "conduction_bottom_at": "zone-boundary point k = (0.5, 0.5, 0)", "distance_to_the_next_conduction_band_eV": 0.41, "hole_mass_mₑ": 0.46, "hole_masses_by_direction_mₑ": {"at 19° from the normal to the ab plane": 0.76, "across that direction": 0.38}, "hole_mass_within_layers_mₑ": 0.5, "hole_density_of_states_mass_mₑ": 0.74, "effective_density_of_valence_states_at_300_K_per_cm3": 1.6e+19, "valence_top_at": "near k = (0.15, 0, −0.21)", "distance_to_the_next_valence_band_eV": 0.22}, "ground_state": {"method": "r²SCAN+rVV10", "program": "dft", "energy_above_hull_meV_per_atom": 3, "magnetic_order": "none"}, "run_times": {"this_property": ["r²SCAN+rVV10 single point with band energies, 6 runs (9 atoms, 108 k-points): from 6 s (bands at 159 k-points) to 37 s (bands at 272 k-points) on 16 vCPUs, summing to 1.9 min.", "BoltzTraP2, band interpolation and Boltzmann transport (9 atoms, 5 bands, 703 irreducible k-points): 24 s on 4 vCPUs (AMD EPYC).", "Together these used 32 vCPU-minutes."]}}